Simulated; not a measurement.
{"formula": "TmAu3", "space_group": "Pmmn", "property": "surface energy and work function", "of": {"face": "(0 1 0)", "terminations": ["TmAu, with 2 Au at 1.52 Å beneath it as cut", "2 Au, with TmAu at 1.52 Å beneath it as cut"]}, "method": {"name": "r²SCAN on a slab", "program": "our DFT code", "known_error": "In our r²SCAN tests, work functions were 0.2 eV too low on average and up to 0.7 (37 faces of 16 crystals), and five elements' mean surface energies within 21% of measurement; compounds' are untested."}, "notes": ["The surface stress is rough: in our test on one face of a metal, it went from 0.8 to 1.9 N/m with the mesh and the thickness.", "The cut breaks 23.8 Au–Au (2.94 to 3.10 Å) and 23.8 Tm–Au (2.95 to 3.04 Å) bonds per nm², for the two new faces together.", "The slab's two sides differ, so its energy and stress are their means, and any pair of numbers is in the order of the terminations.", "The slab is bare and stoichiometric. A learned potential (PET-OMat) chose its cut and starting positions, from which r²SCAN relaxed it, with its middle held. A reconstruction may have been missed, and no other thickness was tried.", "The values leave out spin–orbit coupling.", "The remaining notes are on the crystal's structure and ground state.", "Tm is calculated as trivalent, with its 4f electrons held in the core, so their moment and levels are left out. Its PAW file is pslibrary's, regenerated with an added f projector that was set by agreement with VASP.", "The ground state's values with spin–orbit coupling are our DFT code's without it, plus the changes that VASP finds in r²SCAN, since our DFT code can't add it with our PAW files that hold 4f electrons in the core."], "caution": "The crystal's structure or ground state is in some doubt; see the notes after the results.", "structure": {"origin_choice": 2, "cell": {"a": 4.966, "b": 6.07, "c": 5.083}, "sites": [["Tm", "2a", 0.25, 0.25, 0.1557], ["Au", "2b", 0.25, 0.75, 0.1633], ["Au", "4e", 0.25, 0.5054, 0.6614]], "relaxed_in": "r²SCAN", "starting_structure": "a calculated one from the Materials Project", "slab": {"atoms": 24, "thickness_A": 18.2, "surface_cell": {"a": 4.97, "b": 5.08, "gamma": 90.0}}}, "values": {"mean_surface_energy_J_per_m2": 1.22, "work_function_eV": [3.1, 5.01], "mean_tensile_surface_stress_averaged_over_directions_N_per_m": 0.9, "outer_atoms_move_out_from_slab_middle_A": [{"Tm": -0.2, "Au": -0.05}, {"Au": -0.12}]}, "ground_state": {"method": "r²SCAN", "program": "our DFT code", "energy_above_hull_meV_per_atom": 0, "magnetic_order_without_4f_moments": "none"}, "notes_on_the_results": {"notes": ["Another cut of this face gives 1.14 J/m².", "The remaining notes are on the crystal's structure and ground state.", "Learned potentials relaxed some other structures of this formula and put them higher, and DFT didn't calculate them, so one may still be lower."]}, "run_times": {"this_property": ["The learned potential PET-OMat, first guess at the structure, which DFT may not use (8 atoms): 9 s on 4 vCPUs (AMD EPYC).", "The learned potential PET-OMat, screening and relaxations of candidate slabs, 3 runs (at most 112 atoms): from 38 s (1 face) to 3.0 min (13 faces) on 16 vCPUs (AMD EPYC), summing to 4.5 min.", "Our DFT code, r²SCAN relaxation in a fixed cell, 4 runs (cell with vacuum, 5 steps): from 37 s (24 atoms, 48 k-points) to 2.0 min (48 atoms, 32 k-points) on 16 vCPUs (AMD EPYC), summing to 4.4 min.", "Our DFT code, r²SCAN single point, 8 runs: from 14 s (8 atoms, 11×11×11 k-mesh) to 1.7 min (48 atoms, 66 k-points, cell with vacuum) on 16 vCPUs (AMD EPYC), summing to 5.1 min.", "Together these used 3.7 vCPU-hours.", "These runs were for 4 cuts of its faces together."]}}